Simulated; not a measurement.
{"formula": "LiAgUCl6", "space_group": "P-31c", "property": "effective masses", "method": {"name": "r²SCAN+U without spin–orbit coupling or phonons, as the bare bands' conductivity masses, averaged over each edge's carriers at 300 K", "program": "The DFT code and BoltzTraP2 26.3.1"}, "notes": ["A carrier's mass is the harmonic mean over directions.", "The distance to the next band is the least at one k-point, among the states within 0.1 eV of the edge.", "A density-of-states mass is that of one band with both spins which would hold as many carriers.", "The moments are held in their order, which a real crystal may have lost at 300 K. Another order, even of nearly the same energy, can halve or double a heavy mass.", "These masses can depend strongly on the U, and with the same U two codes differed by a quarter in one of our tests. Real carriers in such a crystal may hop as small polarons, which are left out.", "In reality an actinide's 5f bands are much changed by spin–orbit coupling and by correlation, which are left out, so the figures for any edge that is made of them are only a rough guide.", "Coordinates of k are in the reciprocal axes of the conventional cell.", "The remaining notes are on the crystal's structure and ground state.", "The ground state's moments on uranium are the spins alone, without the orbital moments that spin–orbit coupling brings. The real moments on uranium, and their order, may be quite different, or they may vanish.", "In our tests on UO₂, CeO₂ and CeF₃, the gap in r²SCAN+U was about 1 to 3 eV too narrow (against the measured gaps in Chen and Kaltsoyannis, J. Phys. Chem. C 126, 11426, 2022; Lukens et al., Chemical Science, 2023; and Itoh et al., Journal of Luminescence, 2009).", "With spin–orbit coupling a gap in r²SCAN+U is usually too narrow, so it needn't be nearer the real one than the gap without.", "r²SCAN+U can choose the wrong magnetic order, or give one to a crystal that really has none."], "caution": "Some of these results are doubtful; see the notes after them.", "values": {"electron_mass_mₑ": 22, "electron_masses_by_direction_mₑ": {"in the ab plane": 22, "along c": 22}, "electron_density_of_states_mass_mₑ": 14, "effective_density_of_conduction_states_at_300_K_per_cm3": 1.3e+21, "conduction_bottom_at": "near k = (0.33, 0.33, 0.33)", "distance_to_the_next_conduction_band_of_its_spin_eV": 0.0, "distance_to_the_conduction_bottom_of_the_other_spin_eV": 0.94, "hole_mass_mₑ": 5.7, "hole_masses_by_direction_mₑ": {"in the ab plane": 4.8, "along c": 9.3}, "hole_density_of_states_mass_mₑ": 6.4, "effective_density_of_valence_states_at_300_K_per_cm3": 4e+20, "valence_top_at": "M", "distance_to_the_next_valence_band_of_its_spin_eV": 0.0, "distance_to_the_valence_top_of_the_other_spin_eV": 0.5}, "structure": {"cell": {"a": 6.586, "c": 12.172}, "sites": [["Li", "2c", "1/3", "2/3", 0.25], ["Ag", "2b", 0, 0, 0], ["U", "2d", "2/3", "1/3", 0.25], ["Cl", "12i", 0.0059, 0.35, 0.1279]], "relaxed_in": "r²SCAN+U (U = 1 eV on uranium)", "starting_structure": "a calculated one from the Alexandria database"}, "ground_state": {"method": "r²SCAN+U", "program": "dft", "energy_above_hull_meV_per_atom": 4, "magnetic_order": "ferromagnetic", "kind_of_order_is_decided_in_this_method": false}, "notes_on_the_results": {"notes": ["The gap of these bands, 1.68 eV, is well under HSE06's, 3.07, so their edges may be other states than the real ones, or have other shapes.", "The remaining notes are on the crystal's structure and ground state.", "The magnetic order is undecided, since the lowest states are too close to rank with confidence.", "The gap depends on the order: in r²SCAN+U and on the same k-points, another state, with opposed spins and no net moment, has a gap that is 0.08 eV wider."], "on_the_method": {"known_error": "We have no test on magnets or on bands as narrow as its electrons' and holes', whose masses depend strongly on the functional and the U, and whose real carriers often hop as small polarons."}}, "run_times": {"this_property": ["r²SCAN+U single point with band energies, 6 runs (18 atoms, 108 k-points, spin-polarised): from 37 s (bands at 16 k-points) to 2.9 min (bands at 320 k-points) on 16 vCPUs (Intel Xeon), summing to 8.8 min.", "BoltzTraP2, band interpolation and Boltzmann transport (18 atoms, 8 bands, 123 irreducible k-points): 7 s on 4 vCPUs (AMD EPYC).", "Together these used 2.4 vCPU-hours."]}}